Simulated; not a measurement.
{"property": "XPS core-level shifts at a defect", "host": "β-Ga₂O₃", "formula": "Ga2O3", "space_group": "C2/m", "defect": "Li on a site of Ga next to S on a site of O", "symbol": "Li_Ga–S_O(-2)", "charge": -2, "series": ["Core-level shifts of S in β-Ga₂O₃", "Core-level shifts of Li in β-Ga₂O₃", "Core-level shifts of the host's atoms around a guest on a site of Ga next to S on a site of O in β-Ga₂O₃"], "method": "Every value is calculated by DFT, and not measured, in the plane-wave PAW program VASP 6.6.1. The cell has 170 sites, on a lattice from r²SCAN in our DFT code, with one mean-value k-point, a cutoff of 410 eV, a finer grid for the density than usual and the PAW files Ga_d_GW, Li_GW, O and S_GW. The start is the lowest state of this charge in an earlier search of many sites, shapes and spins, in r²SCAN and HSE06. Its relaxation is in the meta-GGA r²SCAN, as a closed shell. That state's bonds, charges and core levels are used to choose at most three atoms, within 5.5 Å of the defect. On that structure, r²SCAN, the screened hybrid HSE06 and the GGA PBEsol give each one's binding energy as the difference of two total energies (ΔSCF), without and with a whole core hole. Its electron leaves the cell, the valence electrons relax, and the atoms and the other core electrons are held. The hole has no spin, and there is no spin–orbit coupling. Such an energy holds a constant of the PAW file, so only its shift is given, from a reference in the same supercell. Our own code aligns each cell with the perfect one by its far atoms' core levels, and takes out the potential of a charged defect's images, as Kumagai and Oba's point charges (Phys. Rev. B 89, 195205) in the crystal's calculated static permittivity. Bader charges are from critic2, with the smooth valence density summed in the whole density's basins, so they can differ from all-electron ones. The warm-ups start from neutral atoms' density, which in a charged cell draws a harmless warning from VASP's mixer (BRMIX).", "definitions": "A positive shift is to a higher binding energy. It's that between two peaks of one sample, with one Fermi level, in the limit of few defects. A defect that moves the Fermi level also moves all the peaks together, which isn't counted. A charged defect's own potential is counted, with no screening by free carriers or by a nearby defect of the other sign. The initial-state part is from the Kohn–Sham core level in the ground state, and the screening part is the rest, which is negative where the electrons screen the hole better than at the reference. The final state is the one that an SCF with a closed shell reached, and there are no satellites, widths or intensities. Few atoms lie beside a dilute defect, so a shift doesn't show that its peak could be seen. A small v is a vacancy.", "lab_check": "This method missed its lab check, whose mark was a mean miss of 25%. On 36 shifts of a host's atom with one or two known bonds changed, r²SCAN's mean miss was 0.63 eV, or 56% of the measured shifts' mean size (59% in HSE06 and 52% in PBEsol). Of the 34 that were measured at 0.3 eV or more, it gave 33 the right sign and 1 almost no shift, but it gave the smaller shift of Si–H in silicon the wrong sign. All are lines of O, C, Si, Ge or As, so no metal's line was checked, and none was measured at a lone defect in a bulk crystal. They are of the same bond at a surface, at an interface or in a film, where its strain, screening and charge differ. Our shift was too large in 13 of the 14 where our defect was charged (mostly O–H), and too small in 15 of the 22 where it was neutral. On 6 shifts between two forms of a guest, mostly in heavily doped or implanted samples, r²SCAN's mean miss was 2.55 eV (89%), with every sign right. Most of that miss is from two shifts in SiO₂ between forms of opposite charge, which it made about 2.5 times too large.", "known_error": "In our tests in r²SCAN, a cell about twice as large moved 35 shifts at 16 charged defects by a mean 0.02 eV (1.5% of their mean size) and at most 0.08, and 12 shifts at 6 neutral ones by a mean 0.04 eV (6%) and at most 0.15, at a deep defect in silicon. A cutoff of 600 eV with harder PAW files for the light elements moved 20 shifts by a mean 0.01 eV (0.7%). Like atoms' core levels in the perfect cells differ by up to 0.04 eV, and mostly by under 0.01, so a shift of under 0.1 eV means little. Searching 61 defects again, with three times the random moves, found a lower state at 7 of their 183 stable charges (4%).", "notes": ["In our tests on a few gas molecules, the frozen core of this PAW file for S made S 2p shifts about 6% larger than all-electron ΔSCF's in PySCF."], "lines": [{"line": "S 2p", "atom": "S1", "which": "the defect's own S", "neighbours_in_r²SCAN": "2 Ga at 2.24 Å, 1 Li at 2.27 Å and 2 O at 2.86 to 2.87 Å", "Bader_charge_in_r²SCAN_e": -1.03, "against": "the line of S_O(0) in the same crystal", "shift_eV": {"r²SCAN": -1.6, "HSE06": -1.62, "PBEsol": -1.51}, "agreement_between_methods": "The three methods agree on the sign. They span 0.11 eV, or 7% of their mean size.", "parts_in_r²SCAN_eV": {"initial_state": -1.56, "screening": -0.04}, "alignment_and_images_included_in_r²SCAN_eV": -0.67, "reference_sites_in_r²SCAN": [{"neighbours": "3 Ga at 2.18 to 2.28 Å", "Bader_charge_e": -0.97}]}, {"line": "Li 1s", "atom": "Li2", "which": "the defect's own Li", "neighbours_in_r²SCAN": "3 O at 1.82 to 1.87 Å and 1 S at 2.27 Å", "Bader_charge_in_r²SCAN_e": 0.83, "against": "the line of Li_Ga(-2) in the same crystal", "shift_eV": {"r²SCAN": -0.84, "HSE06": -0.87, "PBEsol": -0.76}, "agreement_between_methods": "The three methods agree on the sign. They span 0.11 eV, or 13% of their mean size.", "parts_in_r²SCAN_eV": {"initial_state": -0.45, "screening": -0.39}, "alignment_and_images_included_in_r²SCAN_eV": 0.09, "reference_sites_in_r²SCAN": [{"neighbours": "6 O at 1.98 to 2.26 Å", "Bader_charge_e": 0.87}]}, {"line": "Ga 2p", "atom": "Ga7", "which": "the Ga whose bonds the defect changes most, or one of several such, which is on or near a site of its own, 2.2 Å from the nearest part of the defect", "neighbours_in_r²SCAN": "5 O at 1.95 to 2.13 Å and 1 S at 2.24 Å", "Bader_charge_in_r²SCAN_e": 1.85, "against": "the line of Ga on the same kind of site in the perfect crystal", "shift_eV": {"r²SCAN": -0.76, "HSE06": -0.78, "PBEsol": -0.74}, "shift_from_the_mean_line_of_all_its_sites_eV": {"r²SCAN": -0.8, "HSE06": -0.82, "PBEsol": -0.81}, "agreement_between_methods": "The three methods agree on the sign. They span 0.04 eV, or 5% of their mean size.", "parts_in_r²SCAN_eV": {"initial_state": -0.51, "screening": -0.25}, "alignment_and_images_included_in_r²SCAN_eV": -0.58, "reference_sites_in_r²SCAN": [{"share": 0.5, "neighbours": "4 O at 1.84 to 1.87 Å", "Bader_charge_e": 1.91, "shift_from_the_mean_eV": 0.04}, {"is_this_atom's": true, "share": 0.5, "neighbours": "6 O at 1.94 to 2.08 Å", "Bader_charge_e": 2.0, "shift_from_the_mean_eV": -0.04}]}], "structure_in_r²SCAN": {"shape": "One S lies 0.44 Å from a 3-fold site of O, with 2 Ga at 2.24 Å, 1 Li at 2.27 Å and 2 O at 2.86 to 2.87 Å. One Li lies 0.48 Å from a 4-fold site of Ga, with 3 O at 1.82 to 1.87 Å and 1 S at 2.27 Å. Those two atoms are 2.27 Å apart. The site of O that holds S is of kind 3 of 3, which has 3 Ga at 1.84 to 1.94 Å in the perfect crystal. The site of Ga that holds Li is of kind 1 of 2, which has 4 O at 1.84 to 1.87 Å in the perfect crystal.", "largest_force_eV_per_Å": 0.02, "triplet_above_the_closed_shell_at_this_structure_and_k_point_eV": 2.93, "nearest_and_most_shifted_atoms": {"columns": "atom, x, y and z (Å from the defect's middle), Bader charge (e), and initial-state shift (eV; Ga 2p, Li 1s, O 1s and S 2p) from its own site in the perfect crystal, or for one of the defect's own atoms from its reference", "rows": ["S1 -0.509 0.004 -1.014 -1.03 -1.56", "Li2 0.510 -0.004 1.014 +0.83 -0.45", "O3 1.428 1.569 0.917 -1.33 -2.04", "O4 1.430 -1.578 0.932 -1.33 -2.03", "O5 -1.078 -0.009 2.006 -1.32 -1.66", "Ga6 0.231 -1.587 -2.400 +1.85 -0.50", "Ga7 0.235 1.587 -2.412 +1.85 -0.51", "O8 -2.653 1.563 0.058 -1.30 -0.80", "O9 -2.647 -1.576 0.060 -1.30 -0.81", "Ga10 -2.917 1.495 -1.755 +1.90 -0.56", "O11 -1.699 1.590 -3.174 -1.31 -0.72", "O12 -1.693 -1.595 -3.168 -1.31 -0.73", "Ga13 -2.917 -1.507 -1.753 +1.90 -0.56", "O14 0.394 0.003 -3.831 -1.31 -0.66", "Ga15 0.377 -2.971 0.569 +1.90 -0.94", "Ga16 0.378 2.965 0.553 +1.90 -0.94", "Ga17 3.241 1.520 1.159 +1.98 -0.82", "Ga18 3.243 -1.532 1.176 +1.98 -0.81"]}, "references": {"Li_Ga(-2)": "One Li lies on a 6-fold site of Ga, with 6 O at 1.98 to 2.26 Å. The site of Ga that holds Li is of kind 2 of 2, which has 6 O at 1.94 to 2.07 Å in the perfect crystal.", "S_O(0)": "One S lies 0.43 Å from a 3-fold site of O, with 3 Ga at 2.18 to 2.28 Å. The site of O that holds S is of kind 3 of 3, which has 3 Ga at 1.84 to 1.94 Å in the perfect crystal."}, "primitive_cell_Å": ["0.0000 3.0398 0.0000", "-1.3888 0.0000 5.6410", "6.1283 -1.5199 0.0022"], "supercell_matrix": [[-2, -2, -1], [-4, 1, 0], [1, -1, -2]], "nearest_image_Å": 12.6}, "run_times": ["r²SCAN relaxation in VASP, with core levels and a triplet's single point, 3 runs (170 atoms): 1,319 to 1,922 s each on 16 vCPUs (AMD EPYC, Intel Xeon).", "r²SCAN relaxation of the perfect cell in VASP, with core levels (170 atoms): 1,010 s on 16 vCPUs (AMD EPYC).", "r²SCAN single point in VASP, and its Bader charges in critic2, 4 runs (170 atoms): 604 to 685 s each on 16 vCPUs (AMD EPYC).", "r²SCAN single points without a core hole and with each, in VASP, from a semilocal warm-up, 5 runs (170 atoms): 945 to 2,228 s each on 16 vCPUs (AMD EPYC, Intel Xeon).", "HSE06 single point without a core hole, in VASP, from a semilocal warm-up, 4 runs (170 atoms): 2,408 to 3,185 s each on 16 vCPUs (AMD EPYC).", "HSE06 single point with a core hole, in VASP, from a semilocal warm-up, 10 runs (170 atoms): 2,048 to 4,889 s each on 16 vCPUs (AMD EPYC, Intel Xeon).", "PBEsol single points without a core hole and with each, in VASP, from a semilocal warm-up, 5 runs (170 atoms): 421 to 1,056 s each on 16 vCPUs (AMD EPYC).", "PBEsol single point without a core hole, in VASP, from a semilocal warm-up (170 atoms): 371 s on 16 vCPUs (AMD EPYC)."]}